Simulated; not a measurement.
{"material": "I4/mcm W₅Si₃(110) on P6₃/mmc Cr₂AlC(0001)", "family": "joints between two conductors", "design": {"substrate": "Cr2AlC", "film": "W5Si3", "fit": 1}, "method": "One abrupt interface between two stoichiometric slabs in vacuum, at 0 K, with the film strained to the substrate. Indices are on the axes of each space group's standard setting. Each crystal was relaxed beforehand in r²SCAN+rVV10 in VASP. The learned potential PET-MAD ranked its faces and endings, and with D3 chose the arrangement, and but for magnetic metals and some other magnets set the film's thinning and inner displacements and each slab's far face, which DFT holds as they are. r²SCAN+rVV10 in our DFT code (PAW, 480 eV, dipole correction) relaxed up to 6 Å on each side of the interface, and the same atoms of each slab alone, for up to three pairs of endings. The values are those of the pair with the highest work of separation less the cost of its two cuts, which is the potential's less what the bare slabs gain in DFT.", "check_against_measurements": {"summary": "The works were compared with published values for 30 pairs. The 6 pairs of solid elements, whose values rest on estimated surface energies, were 0.27 J/m² off (root mean square), but the 24 of a metal on a carbide, nitride or boride, mostly measured as liquid drops and then raised by 28% (the median by which the solid metals' calculated surface energies exceed their liquids' measured surface tensions), were 1.3 J/m² too high on average, and their differences hardly beat predicting none (1.15 against 1.26 J/m²). The work functions of 41 faces, nearly all of elements, were 0.31 eV off, and 0.11 eV too low on average. Works between other compounds, and the distance, are unchecked. About a fifth of the library was added after this comparison: most of its magnets, ordered alloys and semimetals, every crystal of over 24 atoms, and those with Pr, Nd or a noble gas.", "properties": {"work of separation": {"bar": "missed, with an error in a change of 1.18 J/m², against a bar of 0.45 and 1.44 for predicting no change", "least_change_taken_as_resolved": "1.45 J/m²"}, "contact potential": {"bar": "missed, with an error in a change of 0.41 eV, against a bar of 0.30 and 0.82 for predicting no change", "least_change_taken_as_resolved": "0.45 eV"}}}, "warnings": ["Cr₂AlC is taken to have no magnetic order, and so has no spin here, whether or not r²SCAN would give it a moment.", "Nothing tests how far the two crystals would react in time, or whether this interface could be grown. Other faces, endings or oxygen contents can give very different values."], "substrate": {"formula": "Cr2AlC", "space_group": "P6_3/mmc", "lattice_lengths_A": [2.824, 2.824, 12.603], "face": "(0001)", "cells_in_the_ending": 1, "outer_planes_before_relaxing": "Cr, C at 1.1 Å, Cr at 2.1 Å", "on_the_relaxed_bare_face": "each element's outermost atom lies at a depth of 0.0 Å for Cr, 1.0 Å for C and 4.2 Å for Al", "bare_work_function_eV": 4.72}, "film": {"formula": "W5Si3", "space_group": "I4/mcm", "lattice_lengths_A": [9.595, 9.595, 4.925], "face": "(110)", "cells_in_the_ending": 1, "outer_planes_before_relaxing": "W₂Si, W₂ at 1.0 Å, W₂Si₂ at 2.4 Å", "on_the_relaxed_bare_face": "each element's outermost atom lies at a depth of 0.0 Å for Si and 0.3 Å for W", "note": "The lattice lengths are the unstrained crystal's, and the bare levels the strained film's.", "bare_work_function_eV": 4.63}, "fit": "1 cell of W₅Si₃(110) on 5 of Cr₂AlC(0001), with [001] along [1-100], in 34.5 Å² and 72 atoms; the film is strained by +4.1% and −0.7% in the plane and −1.2% along its normal", "values": {"work_of_separation_J_per_m2": 5.55, "shortest_distance_across_A": 2.49, "contact_potential_eV": -0.09}, "standard_errors": {}, "definitions": {"work_of_separation_J_per_m2": "The energy to part the interface into two relaxed slabs, with the film still strained.", "shortest_distance_across_A": "The shortest distance between an atom of the substrate and one of the film.", "contact_potential_eV": "The film's work function less the substrate's, on the bare faces that join."}, "search": ["the learned potential PET-MAD, with D3's dispersion, relaxed 48 placings of 6 pairs of endings, and has a work of separation of 5.45 J/m² for this one", "Cr₂AlC ends, before relaxing and in one cell of its face, in Cr, C at 1.1 Å, Cr at 2.1 Å", "W₅Si₃ ends, before relaxing and in one cell of its face, in W₂Si, W₂ at 1.0 Å, W₂Si₂ at 2.4 Å"], "other_endings": ["in the same DFT with W₅Si₃ ending in Si₂, W₂Si at 1.0 Å, W₂ at 2.0 Å, which ranks 0.71 J/m² behind: contact potential +0.13 eV and work of separation 4.88 J/m², with a bare work function of 4.85 eV for W₅Si₃ and Si–Cr nearest across (its joined cell's furthest atom, of Si, moved 0.25 Å)", "in the same DFT with W₅Si₃ ending in Si, W₂Si at 1.0 Å, W₂ at 2.0 Å (the cut goes through a plane of Si₂, and leaves it partly filled, with Si), which ranks 0.71 J/m² behind: contact potential +0.21 eV and work of separation 4.99 J/m², with a bare work function of 4.93 eV for W₅Si₃ and Si–Cr nearest across (its joined cell's furthest atom, of Si, moved 0.40 Å)"], "bonding": "shortest distance across 2.49 Å (Si–Cr, the film's atom first); contacts within 1.17 times their covalent radii and 0.7 Å of both atoms' shortest: Si–Cr 8.7 per nm² at 2.49–2.55 Å, W–Cr 34.7 per nm² at 2.53–3.15 Å", "structure": {"cell_A": [[0.0, 4.892, 0.0], [-7.061, -2.446, 0.0], [0.0, 0.0, 38.4]], "symbols": "Al Cr C Cr Al Cr C Cr Al Cr C Cr Al Cr C Cr Al Cr C Cr Al Cr C Cr Al Cr C Cr Al Cr C Cr Al Cr C Cr Al Cr C Cr Si Si W W Si W W W W Si Si W W Si W W Si Si W W Si W W W W Si Si W W Si W W", "substrate_atoms": 40, "positions_from_the_learned_potential_A": [[-5.65, 1.64, 6.74], [-4.24, 0.82, 8.92], [-5.65, 0.0, 9.98], [-5.65, 1.63, 11.06], [-4.24, 0.81, 13.16], [-5.62, 1.63, 15.26], [-5.62, 0.01, 16.31], [-4.21, 0.78, 17.5], [-2.83, 1.64, 6.74], [-1.41, 0.82, 8.92], [-2.82, 0.0, 9.98], [-2.82, 1.63, 11.06], [-1.42, 0.82, 13.15], [-2.84, 1.61, 15.27], [-2.83, -0.03, 16.36], [-1.42, 0.83, 17.4], [-4.24, -0.81, 6.74], [-2.82, 3.26, 8.92], [-4.24, 2.45, 9.98], [-4.24, -0.81, 11.06], [-2.83, 3.26, 13.15], [-4.22, -0.84, 15.28], [-4.23, 2.41, 16.36], [-2.84, 3.22, 17.49], [-0.0, 1.64, 6.74], [-5.65, -1.63, 8.92], [-0.0, 0.0, 9.98], [-7.06, -0.81, 11.06], [-5.65, -1.63, 13.15], [-7.06, -0.8, 15.24], [-0.0, 0.03, 16.29], [-5.64, -1.62, 17.4], [-1.42, 4.08, 6.74], [-0.0, 3.26, 8.92], [-1.41, 2.45, 9.98], [-1.41, 4.08, 11.06], [-0.0, 3.27, 13.15], [-1.44, 4.08, 15.26], [-1.45, 2.45, 16.31], [-0.0, 3.28, 17.33], [-3.54, 0.42, 31.65], [-3.54, 2.86, 31.66], [-1.4, 1.64, 30.58], [-5.68, -0.81, 30.58], [-0.01, 4.09, 30.59], [-4.67, 1.64, 29.65], [-2.41, -0.81, 29.65], [-0.01, 2.86, 28.22], [-0.01, 0.42, 28.22], [-2.4, 1.63, 28.28], [-4.68, -0.81, 28.28], [-2.49, -0.81, 26.93], [-4.59, 1.64, 26.93], [-0.01, 4.08, 26.0], [-5.64, -0.81, 25.9], [-1.44, 1.64, 25.9], [-3.54, 2.86, 24.91], [-3.54, 0.42, 24.91], [-1.44, 4.08, 23.95], [-5.65, 1.64, 23.95], [-0.01, 1.63, 23.87], [-4.61, -0.81, 22.89], [-2.47, 1.64, 22.89], [-0.02, 0.41, 21.61], [-0.01, 2.85, 21.63], [-2.43, -0.82, 21.62], [-4.65, 1.64, 21.62], [-2.57, 1.65, 20.06], [-4.51, -0.8, 20.06], [-0.01, 1.68, 19.29], [-5.65, 1.65, 19.39], [-1.43, 4.1, 19.39]], "relaxed_positions_A": [[-5.65, 1.64, 6.74], [-4.24, 0.82, 8.92], [-5.65, 0.0, 9.98], [-5.65, 1.63, 11.06], [-4.23, 0.82, 13.14], [-5.63, 1.64, 15.23], [-5.63, 0.01, 16.28], [-4.23, 0.8, 17.43], [-2.83, 1.64, 6.74], [-1.41, 0.82, 8.92], [-2.82, 0.0, 9.98], [-2.82, 1.63, 11.06], [-1.42, 0.83, 13.14], [-2.84, 1.62, 15.26], [-2.83, -0.01, 16.33], [-1.42, 0.84, 17.36], [-4.24, -0.81, 6.74], [-2.82, 3.26, 8.92], [-4.24, 2.45, 9.98], [-4.24, -0.81, 11.06], [-2.83, 3.26, 13.14], [-4.23, -0.82, 15.26], [-4.24, 2.43, 16.33], [-2.84, 3.25, 17.43], [-0.0, 1.64, 6.74], [-5.65, -1.63, 8.92], [-0.0, 0.0, 9.98], [-7.06, -0.81, 11.06], [-5.64, -1.62, 13.13], [-7.07, -0.79, 15.21], [-0.01, 0.04, 16.26], [-5.66, -1.61, 17.36], [-1.42, 4.08, 6.74], [-0.0, 3.26, 8.92], [-1.41, 2.45, 9.98], [-1.41, 4.08, 11.06], [-0.0, 3.28, 13.13], [-1.44, 4.09, 15.23], [-1.44, 2.46, 16.28], [-0.01, 3.3, 17.29], [-3.53, 0.39, 31.63], [-3.52, 2.84, 31.63], [-1.39, 1.61, 30.55], [-5.67, -0.83, 30.56], [0.0, 4.06, 30.56], [-4.66, 1.61, 29.63], [-2.4, -0.83, 29.62], [0.0, 2.83, 28.2], [0.0, 0.39, 28.19], [-2.39, 1.61, 28.25], [-4.67, -0.83, 28.25], [-2.48, -0.83, 26.91], [-4.58, 1.61, 26.91], [0.0, 4.06, 25.98], [-5.63, -0.83, 25.88], [-1.43, 1.61, 25.88], [-3.53, 2.84, 24.89], [-3.53, 0.39, 24.89], [-1.43, 4.05, 23.9], [-5.63, 1.61, 23.9], [0.0, 1.6, 23.84], [-4.61, -0.83, 22.85], [-2.45, 1.61, 22.85], [0.0, 0.4, 21.56], [0.0, 2.84, 21.59], [-2.41, -0.83, 21.59], [-4.64, 1.61, 21.59], [-2.61, 1.61, 20.01], [-4.45, -0.84, 20.01], [0.0, 1.66, 19.24], [-5.65, 1.65, 19.36], [-1.4, 4.06, 19.36]], "largest_force_eV_per_A": 0.065}, "run_times": ["structure search with the learned potential PET-MAD and D3 (72 atoms): 128 s on 16 vCPUs (AMD EPYC).", "r²SCAN+rVV10 relaxation of a slab in our DFT code, 7 runs (32 to 72 atoms): 45 to 153 s each on 16 vCPUs (Intel Xeon).", "r²SCAN+rVV10 single point of a slab in our DFT code, 7 runs (32 to 72 atoms): 50 to 247 s each on 16 vCPUs (Intel Xeon)."]}